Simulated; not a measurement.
{"formula": "La(SeO4)F", "space_group": "C2/m", "property": "band gap under pressure", "method": {"name": "r²SCAN, from cells of slightly less and more volume with the shape and atoms relaxed, at 0 K", "program": "dft", "known_error": "In our tests of r²SCAN on nine mostly stiff crystals without moments, the gap's dE/d ln V was on average 1.0 eV from the measured one and its dE/dP 7 meV per GPa, though a soft crystal's error per GPa can be many times that."}, "notes": ["The remaining notes are on the crystal's structure and ground state.", "The gap in r²SCAN is typically 20 to 30% too narrow, by our tests."], "structure": {"cell": {"a": 9.522, "b": 7.518, "c": 6.933, "beta": 105.54}, "sites": [["La", "4i", 0.2081, 0, 0.1304], ["Se", "4i", 0.3503, 0, 0.726], ["O", "4i", 0.2475, 0, 0.4979], ["O", "4i", 0.4774, 0, 0.2639], ["O", "8j", 0.1898, 0.3291, 0.1462], ["F", "4i", 0.0257, 0, 0.827]], "relaxed_in": "r²SCAN", "starting_structure": "a calculated one from the Alexandria database"}, "values": {"gap_slope_with_pressure_meV_per_GPa": 80.2, "gap_slope_with_log_volume_eV": -4.4, "least_direct_gap_slope_with_log_volume_eV": -4.4, "hydrostatic_bulk_modulus_GPa": 54.8}, "ground_state": {"method": "r²SCAN", "program": "dft", "energy_above_hull_meV_per_atom": 17, "band_gap_eV": 5.03, "magnetic_order": "none"}, "notes_on_the_results": {"notes": ["With 2% less and more volume (steps of 0.02 in ln V), and the shape and atoms relaxed, the pressure changes by +1.12 and −1.07 GPa, which is a bulk modulus of 54.8 GPa. Each 1% of volume changes a by 0.48%, b by 0.27% and c by 0.33%, and the angles too.", "The r²SCAN gap changes by +89 meV when squeezed and by −87 meV when stretched, so dE/d ln V is −4.40 eV and dE/dP is 80.2 meV per GPa.", "The gap stays direct, so the least direct gap has nearly the same slope."]}, "run_times": {"this_property": ["r²SCAN relaxation in a fixed cell, 7 runs (14 atoms, 180 k-points): from 17 s (4 steps) to 28 s (6 steps) on 16 vCPUs (AMD EPYC), summing to 2.6 min.", "r²SCAN single point with band energies, 2 runs (14 atoms, 45 k-points, bands at 53 k-points): 16 to 22 s each on 4 vCPUs (AMD EPYC).", "r²SCAN single point with band energies (14 atoms, 45 k-points, bands at 53 k-points): 8 s on 16 vCPUs (AMD EPYC).", "Together these used 46 vCPU-minutes."]}}